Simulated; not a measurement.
{"formula": "V2O(PO4)2", "space_group": "Pnma", "property": "electric field gradients and quadrupole couplings", "method": {"name": "r²SCAN+U (U = 1 eV on V)", "program": "dft", "known_error": "In our tests on 74 crystals, none a known magnet or with a U, 83 quadrupole couplings lay typically 10% from the measured ones, but small ones can be far off, and in four salts with nearly degenerate d orbitals Fe's Mössbauer splittings were mostly 1.6 to 3 times too large."}, "notes": ["The gradients are for atoms at rest. Vzz is the tensor's principal value of largest size. A coupling is the size of eQVzz/h, for the isotope's tabulated quadrupole moment Q (Stone, IAEA, INDC(NDS)-0833, 2021). A site's number counts its element's sites in the structure's order.", "The gradients are those of the magnetic state, whose order, uneven filling of the orbitals or slight distortion can give a site a gradient or an asymmetry that the structure's symmetry forbids. Where it makes a site's atoms differ, the largest is given. An NQR line leaves out the hyperfine field of that order, which would split it.", "The remaining notes are on the crystal's structure and ground state.", "r²SCAN+U can choose the wrong magnetic order, or give one to a crystal that really has none.", "A U can give moments to a compound with one d electron that really has none, as it does the metal SrVO₃, and VO₂, whose ions really pair."], "caution": "Some of these results are doubtful; see the notes after them.", "values": {"sites": {"V1": {"Vzz_1e21_V_per_m2": -6.86, "asymmetry": 0.53, "Vzz_axis": "towards a neighbouring O", "isotope": "51V", "quadrupole_coupling_size_MHz": 8.63, "highest_NQR_line_MHz": 1.8}, "V2": {"Vzz_1e21_V_per_m2": 6.18, "asymmetry": 0.29, "Vzz_axis": "along b (towards a neighbouring O)", "isotope": "51V", "quadrupole_coupling_size_MHz": 7.77, "highest_NQR_line_MHz": 1.65}, "P1": {"Vzz_1e21_V_per_m2": -2.03, "asymmetry": 0.89}, "P2": {"Vzz_1e21_V_per_m2": 3.09, "asymmetry": 0.6}, "O1": {"Vzz_1e21_V_per_m2": 10.2, "asymmetry": 0.02, "isotope": "17O", "quadrupole_coupling_size_MHz": 6.34, "highest_NQR_line_MHz": 1.9}, "O2": {"Vzz_1e21_V_per_m2": -3.32, "asymmetry": 0.25, "isotope": "17O", "quadrupole_coupling_size_MHz": 2.06, "highest_NQR_line_MHz": 0.609}, "O3": {"Vzz_1e21_V_per_m2": 6.47, "asymmetry": 0.59, "isotope": "17O", "quadrupole_coupling_size_MHz": 4.01, "highest_NQR_line_MHz": 1.13}, "O4": {"Vzz_1e21_V_per_m2": 6.63, "asymmetry": 0.51, "isotope": "17O", "quadrupole_coupling_size_MHz": 4.1, "highest_NQR_line_MHz": 1.18}, "O5": {"Vzz_1e21_V_per_m2": 8.25, "asymmetry": 0.87, "isotope": "17O", "quadrupole_coupling_size_MHz": 5.1, "highest_NQR_line_MHz": 1.38}, "O6": {"Vzz_1e21_V_per_m2": 9.25, "asymmetry": 0.16, "isotope": "17O", "quadrupole_coupling_size_MHz": 5.72, "highest_NQR_line_MHz": 1.71}, "O7": {"Vzz_1e21_V_per_m2": 8.62, "asymmetry": 0.27, "isotope": "17O", "quadrupole_coupling_size_MHz": 5.33, "highest_NQR_line_MHz": 1.58}}}, "structure": {"cell": {"a": 13.864, "b": 6.162, "c": 7.637}, "sites": [["V", "4a", 0, 0, 0], ["V", "4c", 0.1284, 0.25, 0.3483], ["P", "4c", 0.3084, 0.25, 0.405], ["P", "4c", 0.4404, 0.25, 0.8548], ["O", "4c", 0.0127, 0.25, 0.5011], ["O", "4c", 0.0437, 0.25, 0.1379], ["O", "4c", 0.224, 0.25, 0.536], ["O", "4c", 0.252, 0.25, 0.2303], ["O", "4c", 0.4899, 0.25, 0.6685], ["O", "8d", 0.1241, 0.5498, 0.3542], ["O", "8d", 0.1266, 0.5492, 0.9264]], "relaxed_in": "r²SCAN+U (U = 1 eV on V)", "starting_structure": "a calculated one from the Alexandria database"}, "ground_state": {"method": "r²SCAN+U", "program": "dft", "energy_above_hull_meV_per_atom": 64, "magnetic_order": "ferromagnetic"}, "notes_on_the_results": {"notes": ["By Löwdin's projections, V1's d orbitals hold 3.09 electrons, and dxy + dx²−y² − (dxz + dyz)/2 − dz² is −0.40, with z along the axis of Vzz; V2's d orbitals hold 3.07 electrons, and dxy + dx²−y² − (dxz + dyz)/2 − dz² is +0.64, with z along the axis of Vzz. These counts move charge from anions to cations, so they compare only between sites with like neighbours, and to about 0.03 electron. A positive imbalance makes Vzz more positive, but uneven p orbitals, which aren't counted, often outweigh it.", "Where the asymmetry is near 1, Vzz's sign and axis say little.", "The remaining notes are on the crystal's structure and ground state.", "Another structure of this formula, one from the Materials Project in space group Pbcn, lies 57 meV per atom below the crystal.", "The electrons with a U may settle in several states, and this is the lowest that a search found in this cell."]}, "run_times": {"this_property": ["r²SCAN+U single point with electric field gradients (52 atoms, 64 k-points, spin-polarised): 2.6 min on 16 vCPUs (Intel Xeon).", "r²SCAN+U single point (52 atoms, 64 k-points, spin-polarised): 2.5 min on 16 vCPUs (Intel Xeon).", "Together these used 82 vCPU-minutes."]}}